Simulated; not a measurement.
{"formula": "C6H7BrO4", "space_group": "P2_1", "property": "orbital make-up of the electronic states", "method": {"name": "r²SCAN+rVV10, with Löwdin's projections of the states", "program": "our DFT code", "known_error": "In our tests on 61 crystals, our DFT code and VASP agreed within 0.05 eV on a centre and 1 point on a share nine times in ten, but another choice of orbitals often changes a share by 10 to 60% of itself, and typically moves a centre by 0.1 eV, or by 0.3 for an early metal's d and 0.7 for a metal's p."}, "notes": ["Our DFT code projects the states on free atoms' orbitals, made orthogonal by Löwdin's method, and our own script averages over energy, so counts and shares are approximate.", "A shell's centre is the mean energy of the middle 80% of its filled states, over all its element's atoms, and its marks are the means around their 10% and 90% points. Its count includes its share of the bonds, so a formally empty shell has one too.", "Energies are from the valence-band top, and states are counted down to −12 eV. A shell may have gaps between its marks, so its centre is a mean and needn't be a level. Weight in a distant band can pull a mark far out, and the centre too.", "The shares of the highest filled and the lowest empty state are means over any states that are degenerate with them. Those within 0.3 eV can differ, since a flatter band nearby can outweigh that state.", "The rest of the states lies in shells that aren't named, such as most elements' outer s, or in no orbital, as between the atoms.", "These states are calculated without spin–orbit coupling, which would split Br 4p.", "The remaining notes are on the crystal's structure and ground state.", "In a crystal of molecules, the gap in r²SCAN+rVV10 was typically 35 to 45% narrower than by G₀W₀ in our tests."], "caution": "Some of these results are doubtful; see the notes after them.", "structure": {"cell": {"a": 8.215, "b": 5.181, "c": 8.764, "beta": 101.58}, "sites": [["C", "2a", 0.0196, 0, 0.3117], ["C", "2a", 0.0293, 0.7758, 0.7272], ["C", "2a", 0.153, 0.2817, 0.0909], ["C", "2a", 0.2099, 0.824, 0.7281], ["C", "2a", 0.2577, 0.0922, 0.2032], ["C", "2a", 0.3812, 0.9436, 0.1332], ["H", "2a", 0.048, 0.3981, 0.3603], ["H", "2a", 0.2296, 0.8035, 0.6095], ["H", "2a", 0.2425, 1.0199, 0.7677], ["H", "2a", 0.2877, 0.6839, 0.8012], ["H", "2a", 0.3126, 0.8051, 0.0507], ["H", "2a", 0.4499, 0.0737, 0.0721], ["H", "2a", 0.4662, 0.8397, 0.2238], ["O", "2a", 0.007, 0.348, 0.1222], ["O", "2a", 0.0522, 0.3542, 0.6188], ["O", "2a", 0.1611, 0.9163, 0.2677], ["O", "2a", 0.1978, 0.3634, 0.9771], ["Br", "2a", 0.3841, 0.3224, 0.3736]], "relaxed_in": "r²SCAN+rVV10", "starting_structure": "a measured one from the Crystallography Open Database"}, "values": {"filled_shells": {"C 2p": {"electrons_per_atom": 2.5, "centre_eV": -4.78, "lower_mark_eV": -9.6, "upper_mark_eV": -2.0}, "H 1s": {"electrons_per_atom": 0.7, "centre_eV": -4.48, "lower_mark_eV": -10.4, "upper_mark_eV": -2.1}, "O 2p": {"electrons_per_atom": 4.5, "centre_eV": -3.51, "lower_mark_eV": -8.2, "upper_mark_eV": -0.4}, "Br 4p": {"electrons_per_atom": 5.1, "centre_eV": -1.03, "lower_mark_eV": -4.2, "upper_mark_eV": -0.2}}, "shares_within_0.3_eV_of_the_valence_band_top_percent": {"O 2p": 57, "Br 4p": 25, "C 2p": 12, "H 1s": 2, "the rest": 3}, "shares_within_0.3_eV_of_the_conduction_band_bottom_percent": {"C 2p": 40, "Br 4p": 27, "O 2p": 19, "H 1s": 3, "the rest": 11}, "shares_of_the_highest_filled_state_percent": {"O 2p": 53, "Br 4p": 28, "C 2p": 14, "H 1s": 1, "the rest": 3}, "shares_of_the_lowest_empty_state_percent": {"C 2p": 40, "Br 4p": 27, "O 2p": 19, "H 1s": 3, "the rest": 11}}, "ground_state": {"method": "r²SCAN+rVV10", "program": "our DFT code", "energy_above_hull_meV_per_atom": 237, "magnetic_order": "none"}, "notes_on_the_results": {"notes": ["What a shell has below the lowest energy that is counted, as in the 2s bands of N, O and F, is left out, so its count can be short. That limit may run through a band here, so the marks and centres of H 1s may depend on it.", "The remaining notes are on the crystal's structure and ground state.", "Its volume ends 6% smaller than in the measured structure from which it began. The calculation leaves out thermal and zero-point expansion.", "Another structure of this formula, a measured one (COD 7114917) in space group P-1, made of separate C₆H₇O₄Br molecules whose atoms are bonded differently, lies 7 meV per atom below the crystal."]}, "run_times": {"this_property": ["Our DFT code, r²SCAN+rVV10 single point with density of states (36 atoms, 45 k-points, 539-point k-mesh for the density of states): 96 s on 16 vCPUs (Intel Xeon)."]}}